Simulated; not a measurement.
{"formula": "TiP2S8Cl2", "space_group": "P2_1/c", "property": "relaxed structure and formation energy", "method": {"name": "r²SCAN+rVV10", "program": "dft", "known_error": "On crystals of molecules or chains in our tests, it missed measured formation enthalpies by 0.07 eV per atom and volumes by 3% on average. Its competing phases and elements may have used any of our builds. Put on one zero, their energies agreed within 0.13 meV per atom in nine of ten, but about one magnetic run in fifty ended in another state."}, "notes": ["The hull is built from a list of measured and predicted phases of these elements, in the same method. Most of those were relaxed by a learned potential and then loosely by DFT, which in a few left the potential's cell as it was.", "In our tests the cohesive energies of 22 transition metals missed by 0.4 eV per atom on average, and a compound carries its elements' errors in proportion.", "The cohesive energy is relative to free atoms, and not to free molecules.", "A label such as P1 counts that element's sites, in the structure's order.", "Our list of phases has no other structure of this formula, so none was compared."], "caution": "Some of these results are doubtful; see the notes after them.", "structure": {"cell": {"a": 6.579, "b": 12.575, "c": 16.564, "beta": 110.95}, "sites": [["Ti", "4e", 0.185, 0.2356, 0.4655], ["P", "4e", 0.0595, 0.5934, 0.667], ["P", "4e", 0.2392, 0.1501, 0.1362], ["S", "4e", 0.0405, 0.5673, 0.362], ["S", "4e", 0.1223, 0.2025, 0.6022], ["S", "4e", 0.179, 0.6615, 0.5857], ["S", "4e", 0.2148, 0.169, 0.84], ["S", "4e", 0.2759, 0.5904, 0.7967], ["S", "4e", 0.3644, 0.0975, 0.0511], ["S", "4e", 0.4622, 0.1476, 0.2649], ["S", "4e", 0.5234, 0.5131, 0.7718], ["Cl", "4e", 0.0016, 0.0859, 0.4154], ["Cl", "4e", 0.5121, 0.1646, 0.4854]], "relaxed_in": "r²SCAN+rVV10", "before_relaxation": {"source": "a calculated one from the Materials Project", "space_group": "P2_1/c", "cell": {"a": 7.178, "b": 13.041, "c": 17.563, "beta": 113.41}, "sites": [["Ti", "4e", 0.1812, 0.2443, 0.4668], ["P", "4e", 0.0588, 0.5902, 0.6629], ["P", "4e", 0.2349, 0.1458, 0.1321], ["S", "4e", 0.027, 0.5659, 0.3694], ["S", "4e", 0.1254, 0.2119, 0.5968], ["S", "4e", 0.1631, 0.6617, 0.5879], ["S", "4e", 0.2002, 0.1593, 0.8466], ["S", "4e", 0.2668, 0.5839, 0.7892], ["S", "4e", 0.3511, 0.0957, 0.0534], ["S", "4e", 0.4422, 0.1439, 0.2587], ["S", "4e", 0.4982, 0.5118, 0.7685], ["Cl", "4e", 0.0151, 0.0959, 0.4231], ["Cl", "4e", 0.4876, 0.1821, 0.4837]]}}, "values": {"formation_energy_eV_per_atom": -0.675, "energy_above_hull_meV_per_atom": 0, "cohesive_energy_eV_per_atom": 3.69, "band_gap_eV": 1.88, "gap_is_direct": false, "least_direct_gap_eV": 1.96, "density_g_per_cm3": 2.27, "volume_Å3_per_atom": 24.61, "magnetic_order": "none", "dimensions_of_bonding": 0, "is_polar": false, "nearest_neighbours_Å": {"P–S": 1.98, "S–S": 2.05, "Ti–Cl": 2.23}, "neighbours": {"Ti": "2 Cl at 2.23 and 2.24 Å (95° apart) and 4 S at 2.47 to 2.58 Å [TiCl₂S₄ octahedron, angles 80 to 107°]", "P1 and P2": "4 S at 1.98 to 2.13 Å", "S1": "2 P at 2.12 and 2.13 Å (106° apart)", "S2, S3, S4 and S6": "1 P at 1.98 to 2.01 Å and 1 Ti at 2.47 to 2.58 Å (P–S–Ti 84 to 86°)", "S5 and S7": "1 S at 2.05 to 2.06 Å and 1 P at 2.11 Å (S–S–P 96 to 97°)", "S8": "2 S at 2.05 and 2.06 Å (109° apart)", "Cl1 and Cl2": "1 Ti at 2.23 to 2.24 Å"}, "lowest_mixture_of_other_formulas": [{"formula": "TiP2S8", "space_group": "P-4n2", "share_of_atoms": 0.423, "formation_energy_eV_per_atom": -0.567, "structure_is_by_analogy": true}, {"formula": "P2S7", "space_group": "P-1", "share_of_atoms": 0.346, "formation_energy_eV_per_atom": -0.174, "structure_is_from": "the Materials Project"}, {"formula": "TiCl4", "space_group": "C2/c", "share_of_atoms": 0.192, "formation_energy_eV_per_atom": -1.897, "structure_is_by_analogy": true}, {"formula": "S", "share_of_atoms": 0.038}], "energy_above_that_mixture_meV_per_atom": -10}, "notes_on_the_results": {"notes": ["DFT reaches this structure both by itself and after a learned potential has taken the relaxation's first steps. No distortion of lower symmetry was looked for, except any that an order of spins or orbitals brings, so the crystal may be unstable against one.", "Through its 4 S and 2 Cl, Ti shares edges with 2 P. Through its 4 S, each P shares an edge with 1 Ti, and a corner with 1 P (P–S–P 106°).", "The strongest bonds, judged by their lengths, form separate Ti₂P₄S₁₆Cl₄ groups, and the shortest contact between those is S–S at 3.31 Å.", "The formation energy is relative to ω-Ti (lower in r²SCAN+rVV10 than its usual form), black P (measured enthalpies usually start from red P or else from white P, which lies higher), orthorhombic S₈ and Cl₂ molecules.", "The TiCl₄ in the mixture lies 12 meV per atom below a measured form, which is in space group P2_1/c (COD 2201249).", "The relaxed crystal is itself among the listed phases, one from the Materials Project, and the Materials Project or the COD lists a sample in its space group.", "No moments survive from a start with parallel spins.", "The band gap is indirect, from Γ to the zone-boundary point k = (0.5, 0, 0). The least direct gap lies at Γ. Here k is in the reciprocal axes of the conventional cell.", "In our tests on crystals of molecules, so narrow a gap in r²SCAN+rVV10 was typically 25 to 40% narrower than HSE06's."]}, "run_times": {"relaxation_and_ground_state": ["The learned potential PET-MAD, first guess at the structure, which DFT may not use (52 atoms): 23 s on 4 vCPUs (Intel Xeon).", "r²SCAN+rVV10 single point, 2 runs (52 atoms, 8 k-points, spin-polarised): 25 to 26 s each on 16 vCPUs (Intel Xeon).", "r²SCAN+rVV10 relaxation, 4 runs (52 atoms): from 15 s (6 k-points, 2 steps) to 63 s (8 k-points, 11 steps) on 16 vCPUs (Intel Xeon), summing to 2.2 min.", "r²SCAN+rVV10 single point with band energies, 2 runs (52 atoms, 8 k-points): 12 s (bands at 10 k-points) and 24 s (bands at 37 k-points) on 16 vCPUs (AMD EPYC).", "Together these used 60 vCPU-minutes."]}}